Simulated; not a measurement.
{"formula": "Ca2MnCr2O8·2H2O", "space_group": "P-1", "property": "relaxed structure and formation energy", "method": {"name": "r²SCAN+U (U = 1.7 eV on Mn and 1 eV on Cr)", "program": "dft", "known_error": "On oxides and halides with a U in our tests, it missed measured formation enthalpies by 0.03 eV per atom and volumes by 1% on average. Its competing phases and elements may have used any of our builds. Put on one zero, their energies agreed within 0.13 meV per atom in nine of ten, but about one magnetic run in fifty ended in another state."}, "notes": ["A learned potential took the relaxation's first steps, and DFT finished it. No distortion of lower symmetry was looked for, except any that an order of spins or orbitals brings, so the crystal may be unstable against one.", "The hull is built from a list of measured and predicted phases of these elements, in the same method. Most of those were relaxed by a learned potential and then loosely by DFT, which in a few left the potential's cell as it was.", "The energies of the metals with a U, and of O₂, F₂ and Cl₂, each have a shift that is fitted to measured formation enthalpies.", "The formation energy leaves out zero-point energy, which matters with so much hydrogen.", "A label such as O1 counts that element's sites, in the structure's order.", "Our list of phases has no other structure of this formula, so none was compared.", "Its gap is called direct or indirect in the zone of the magnetic cell, which is twice as large as the crystal's primitive cell and folds its bands.", "In our tests on oxides, the gap in r²SCAN with a U missed measured ones by 0.5 eV on average, and was about as often too wide as too narrow.", "r²SCAN+U can choose the wrong magnetic order, or give one to a crystal that really has none."], "caution": "Some of these results are doubtful; see the notes after them.", "structure": {"cell": {"a": 5.649, "b": 5.862, "c": 6.69, "alpha": 89.6, "beta": 76.46, "gamma": 71.2}, "sites": [["Ca", "2i", 0.3274, 0.4083, 0.7723], ["Mn", "1a", 0, 0, 0], ["Cr", "2i", 0.3481, 0.2443, 0.2371], ["O", "2i", 0.0727, 0.1579, 0.7014], ["O", "2i", 0.1049, 0.2963, 0.1088], ["O", "2i", 0.3001, 0.4748, 0.4102], ["O", "2i", 0.3782, 0.9791, 0.3396], ["O", "2i", 0.3808, 0.7511, 0.9412], ["H", "2i", 0.0785, 0.73, 0.3389], ["H", "2i", 0.1888, 0.0648, 0.5707]], "relaxed_in": "r²SCAN+U (U = 1.7 eV on Mn and 1 eV on Cr)", "before_relaxation": {"source": "a calculated one from the Open Quantum Materials Database", "space_group": "P-1", "cell": {"a": 5.613, "b": 5.803, "c": 6.59, "alpha": 89.38, "beta": 76.79, "gamma": 71.26}, "sites": [["Ca", "2i", 0.3262, 0.4069, 0.772], ["Mn", "1a", 0, 0, 0], ["Cr", "2i", 0.3461, 0.2457, 0.2391], ["O", "2i", 0.0702, 0.1568, 0.6999], ["O", "2i", 0.0985, 0.2976, 0.1079], ["O", "2i", 0.2956, 0.4858, 0.4136], ["O", "2i", 0.3753, 0.9742, 0.346], ["O", "2i", 0.3816, 0.748, 0.9455], ["H", "2i", 0.0837, 0.725, 0.3428], ["H", "2i", 0.1883, 0.0603, 0.5657]]}}, "values": {"formation_energy_eV_per_atom": -2.016, "energy_above_hull_meV_per_atom": 77, "band_gap_eV": 0.79, "gap_is_direct": true, "least_direct_gap_eV": 0.79, "density_g_per_cm3": 3.29, "volume_Å3_per_atom": 10.7, "magnetic_order": "antiferromagnetic", "kind_of_order_is_decided_in_this_method": true, "net_moment_μB_per_formula_unit": 0.0, "dimensions_of_bonding": 3, "is_polar": false, "nearest_neighbours_Å": {"O–H": 0.99, "Cr–O": 1.67, "Mn–O": 2.12, "Ca–O": 2.34}, "neighbours": {"Ca": "8 O at 2.34 to 2.78 Å", "Mn": "6 O (2 at 2.12, 2 at 2.19 and 2 at 2.20 Å) [MnO₆ octahedron, angles 83 to 97°]", "Cr": "4 O at 1.67 to 1.73 Å [CrO₄ tetrahedron, angles 102 to 114°]", "O1": "2 H at 0.99 and 1.00 Å (105° apart), 1 Mn at 2.20 Å and 1 Ca at 2.48 Å", "O2": "1 Cr at 1.73 Å, 1 Mn at 2.19 Å and 2 Ca at 2.45 and 2.50 Å", "O3": "1 Cr at 1.70 Å and 2 Ca at 2.47 and 2.48 Å", "O4": "1 H at 1.64 Å (bonded to another atom), 1 Cr at 1.67 Å and 1 Ca at 2.34 Å", "O5": "1 Cr at 1.71 Å, 1 Mn at 2.12 Å (Cr–O–Mn 129°) and 2 Ca at 2.45 and 2.78 Å", "H1": "1 O at 0.99 Å, facing 1 O at 1.76 Å (O–H···O 164°)", "H2": "1 O at 1.00 Å, facing 1 O at 1.64 Å (O–H···O 166°)"}, "shortest_distances_of_other_pairs_Å": {"Ca–Cr": 3.14, "Mn–Cr": 3.43, "Ca–Mn": 3.52, "Cr–Cr": 3.95}, "lowest_mixture_of_other_formulas": [{"formula": "Cr(OH)3", "space_group": "R-3", "share_of_atoms": 0.246, "formation_energy_eV_per_atom": -1.577, "structure_is_by_analogy": true}, {"formula": "Ca2Mn3O8", "space_group": "C2/m", "share_of_atoms": 0.228, "formation_energy_eV_per_atom": -2.432, "structure_is_from": "the Materials Project"}, {"formula": "CaCrO4", "space_group": "I4_1/amd", "share_of_atoms": 0.21, "formation_energy_eV_per_atom": -2.456, "structure_is_from": "the Materials Project"}, {"formula": "Ca(OH)2", "space_group": "P-3m1", "share_of_atoms": 0.175, "formation_energy_eV_per_atom": -2.077, "structure_is_from": "the Materials Project"}, {"formula": "CrO(OH)", "space_group": "Pmn2_1", "share_of_atoms": 0.14, "formation_energy_eV_per_atom": -1.921, "structure_is_from": "the Materials Project"}], "energy_above_that_mixture_meV_per_atom": 77}, "notes_on_the_results": {"notes": ["Through its 8 O, Ca shares edges with 3 Ca, 2 Mn and 2 Cr, and corners with 1 Mn and 3 Cr. Through its 6 O, Mn shares edges with 4 Ca, and corners with 2 Ca and 4 Cr. Through its 4 O, Cr shares edges with 2 Ca, and corners with 3 Ca and 2 Mn.", "The formation energy is relative to fcc Ca, Mn's fitted energy, Cr's fitted energy, O₂'s fitted energy and H₂ molecules.", "Occupations of the d shells' natural orbitals, out of 1 for each spin, with U = 1 eV on Cr and 1.7 eV on Mn: Mn, majority 1.00 × 2, 0.99, 0.98, 0.95 and minority 0.10, 0.08, 0.03, 0.02 × 2; Cr, majority 0.97, 0.45, 0.43, 0.41, 0.37 and minority 0.39, 0.38, 0.35, 0.33, 0.25.", "The electrons with a U may settle in several states, and this is the lowest that a search found in this cell."]}, "run_times": {"relaxation_and_ground_state": ["The learned potential PET-OMat, first guess at the structure, which DFT may not use (19 atoms): 11 s on 4 vCPUs (Intel Xeon).", "r²SCAN+U single point, 41 runs (spin-polarised): from 5 s (19 atoms, 48 k-points) to 33 s (38 atoms, 120 k-points) on 16 vCPUs (AMD EPYC), summing to 7.6 min.", "r²SCAN+U search for the lowest filling of the orbitals, 2 runs (spin-polarised, light settings): 20 s (38 atoms, 8 k-points) and 40 s (19 atoms, 18 k-points) on 4 vCPUs (AMD EPYC).", "r²SCAN+U relaxation, 3 runs (spin-polarised): from 18 s (19 atoms, 100 k-points, 7 steps) to 24 s (38 atoms, 56 k-points, 6 steps) on 16 vCPUs (AMD EPYC), summing to 60 s.", "r²SCAN+U single point with band energies, 2 runs (38 atoms, 120 k-points, spin-polarised): 37 s (bands at 53 k-points) and 82 s (bands at 216 k-points) on 16 vCPUs (AMD EPYC).", "Together these used 2.9 vCPU-hours."]}}